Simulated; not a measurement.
{"formula": "La2RhPdZn", "space_group": "P2_1/m", "property": "optical response and colour of a metal", "method": {"name": "r²SCAN", "program": "dft", "known_error": "In our tests on 21 metals, its reflectance near 633 nm missed the measured one by 4 percentage points in the median, but by 19 to 28 in copper, TiN and AuAl₂, and in an earlier test by 38 in VN."}, "notes": ["The spectrum is that of independent particles, without local fields or spin–orbit coupling. The free electrons' damping isn't calculated, but taken as 0.1 eV. The transitions between bands are smeared by 0.1 eV, and their lifetimes, which would smooth peaks and dips, are left out.", "A reflectance is a flat surface's at normal incidence, and the colour is that of its mirror reflection in daylight. They and ε are means over polarisations. The film is free-standing and has that mean ε, and the sunlight is AM1.5G. The sphere is far smaller than the wavelength, and a value for a range is a mean over photon energy.", "r²SCAN misplaces the f levels of La, so the transitions from or to them are unreliable.", "The lowest plasmon is taken as the first energy at which ε₁ rises through zero with an ε₂ under 2, or under 5 if that zero is sharp. The strongest peak of energy loss can lie far higher. Over 8 eV ε₁ often grazes zero, so the plasmon can be many eV wide, and another zero could have counted. Its energy hasn't been tested against measurement."], "structure": {"cell": {"a": 7.43, "b": 4.146, "c": 8.046, "beta": 110.89}, "sites": [["La", "2e", 0.0374, 0.25, 0.2115], ["La", "2e", 0.6297, 0.25, 0.3615], ["Rh", "2e", 0.1083, 0.25, 0.6244], ["Pd", "2e", 0.6747, 0.25, 0.8441], ["Zn", "2e", 0.3512, 0.25, 0.9478]], "relaxed_in": "r²SCAN", "starting_structure": "a calculated one from the Alexandria database"}, "values": {"unscreened_plasma_energy_of_free_electrons_eV": 2.83, "least_unscreened_plasma_energy_over_polarisations_eV": 2.38, "polarisation_of_plasmon_and_onset": "in the direction in which the crystal conducts best", "lowest_plasmon_eV": 11.68, "interband_onset_eV": null, "reflectance_percent": {"450 nm": 50, "550 nm": 50, "633 nm": 49, "650 nm": 49}, "permittivity_at_633_nm": {"ε1": 1.8, "ε2": 17}, "interband_ε2": {"0.5 eV": 75, "0.75 eV": 50, "1 eV": 35, "1.25 eV": 25, "1.5 eV": 21, "2 eV": 17, "3 eV": 15, "5 eV": 7.0}, "colour_CIELAB": {"L*": 76, "a*": 0, "b*": 0, "C*": 0}, "sunlight_absorbed_by_an_opaque_piece_percent": 43, "daylight_through_a_10_nm_film_percent": 26, "width_of_hyperbolic_range_eV": 0.0, "absorption_of_a_small_sphere_in_water_um2_per_um3": {"400 to 700 nm": 15, "700 to 1350 nm": 6.2}, "mean_interband_ε2_from_800_to_2500_nm": 38}, "ground_state": {"method": "r²SCAN", "program": "dft", "energy_above_hull_meV_per_atom": 44, "magnetic_order": "none"}, "notes_on_the_results": {"notes": ["The free electrons' plasma energy is 2.83 eV (3.2 along b, 2.9 at 24° from a and 2.4 at 45° from c). The plasmon is given for light polarised in the direction in which the crystal conducts best. That polarisation's ε₁ first rises through zero at 1.93 eV, but with an ε₂ of 19 that is too damped to count as a plasmon. The lowest zero that is sharp, or has little loss, is the plasmon at 11.68 eV.", "For light polarised in the direction in which the crystal conducts best, the ε₂ of the transitions between bands is already over 1 at 0.3 eV, the lowest energy that is looked at, so no onset is given. A clear window, in which it stays under 1 just above the plasmon, is looked for only where the plasmon lies under 5 eV.", "At 633 nm, depending on the polarisation, the reflectance runs from 43 to 53%, a contrast of 10 points.", "The absorption of a small sphere of it in water has no strong, clear peak between 0.5 and 5 eV, but rises to 77 μm² per μm³ by 5 eV. The sphere's plasmon needs ε₁ near −3.5 and a small ε₂.", "From 2.01 eV to 3.00 eV, ε₁ is negative for one polarisation and positive for another, and that is the widest of several such stretches. But to count as hyperbolic it has to be larger in size than ε₂ in both, and no such range is 0.05 eV wide. Within that stretch it comes nearest at 2.20 eV, where ε is −2.4 + 19i along b and 3.8 + 15i at 54° from a."]}, "run_times": {"this_property": ["r²SCAN single point with independent-particle optics (10 atoms, 270 k-points, 203 bands, k·p interpolation between the k-points): 91 s on 16 vCPUs (AMD EPYC)."]}}